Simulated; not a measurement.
{"formula": "SiP", "space_group": "Cmc2_1", "property": "the band gap in LAK, TASK, mTASK or HLE17, semilocal stand-ins for a hybrid", "method": {"name": "a meta-GGA made for gaps, starting from the crystal as relaxed in r²SCAN+rVV10", "program": "VASP 6.6.1", "settings": {"functional": "LAK"}, "run_in": "LAK", "in_general": "Each meta-GGA is self-consistent on the ground state's structure and magnetic order, without spin–orbit coupling. Against measured gaps, our mean signed errors for s–p semiconductors and for insulators over 4.5 eV were: TASK +0.1 and −0.5 eV, mTASK +0.4 and +0.5, LAK −0.2 and −2.4, HLE17 −0.3 and −1.7, and r²SCAN −0.6 and −2.5. All were low for oxides with empty d shells, and TASK averaged −0.7 in oxides and fluorides. VASP gives the levels, and our own scripts find the band edges. Any check in GPAW calls Libxc through a wrapper of our own for LAK and HLE17, and makes some of its PAW files afresh."}, "structure": {"cell": {"a": 3.518, "b": 20.508, "c": 13.827}, "sites": [["Si", "4a", 0, 0.0599, 0], ["Si", "4a", 0, 0.1707, 0.0416], ["Si", "4a", 0, 0.2021, 0.6129], ["Si", "4a", 0, 0.205, 0.4438], ["Si", "4a", 0, 0.4326, 0.9288], ["Si", "4a", 0, 0.4356, 0.0981], ["P", "4a", 0, 0.0004, 0.6401], ["P", "4a", 0, 0.1138, 0.3521], ["P", "4a", 0, 0.2311, 0.9018], ["P", "4a", 0, 0.3106, 0.6423], ["P", "4a", 0, 0.3444, 0.1897], ["P", "4a", 0, 0.4589, 0.3993]], "relaxed_in": "r²SCAN+rVV10", "starting_structure": "a measured one from the Crystallography Open Database"}, "values": {"band_gap_in_LAK_in_eV": 1.7, "excess_of_the_least_direct_gap_over_the_band_gap_in_LAK_in_eV": 0.14}, "notes_on_the_results": {"notes": ["Band gap in LAK, by VASP, on the structure that r²SCAN+rVV10 gave: 1.70 eV, indirect, from a point near k = (0.05, 0, 0) to a point near k = (0.36, 0.93, 0). The least direct gap is 1.84 eV, at Γ. Here k is in the reciprocal axes of the conventional cell.", "Band gap in r²SCAN+rVV10 itself, by our DFT code in the ground state: 1.41 eV, indirect, from a point near k = (0.07, 0.11, 0) to a point near k = (0.36, 0.93, 0)."]}, "run_times": {"this_calculation": ["VASP, LAK ground state and band-edge search (24 atoms, 20 k-points): 10 min on 16 vCPUs (Intel Xeon)."]}}